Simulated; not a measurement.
{"formula": "Pb(OH)I", "space_group": "Pnma", "property": "refractive index and optical absorption", "method": {"name": "r²SCAN by independent particles, moved to HSE06's gap, without excitons, local fields, phonons or spin–orbit coupling", "program": "dft", "known_error": "In our tests on 54 crystals with direct gaps over 1.2 eV, it missed the refractive index measured below the gap by 3% on average, while Abbe numbers were about a quarter too high, and absorption near the edge was often only half the measured."}, "notes": ["If p, d or f levels of Pb and I form a band edge, spin–orbit coupling mixes them, which can brighten a weak or forbidden transition, though not one that parity forbids, and can shrink the spread between polarisations.", "The onsets share the error of HSE06's gap. In our tests on ten halides of Tl or Pb, HSE06 without spin–orbit coupling missed the measured gap by 0.3 eV on average, either way.", "In our tests on five halides of Tl or Pb, HSE06's gap with the coupling was 0.4 to 1.0 eV narrower than the measured one.", "Coordinates of k are in the reciprocal axes of the conventional cell.", "The remaining notes are on the crystal's structure and ground state.", "The gap in r²SCAN is typically 20 to 30% too narrow, by our tests.", "With spin–orbit coupling a gap in r²SCAN is usually too narrow, so it needn't be nearer the real one than the gap without."], "caution": "Some of these results are doubtful; see the notes after them.", "values": {"refractive_index_at_long_wavelengths": 2.3, "electronic_permittivity": 5.3, "refractive_index_at_589_nm": 2.43, "refractive_index_at_589_nm_by_polarisation": {"along a": 2.38, "along b": 2.42, "along c": 2.5}, "birefringence_at_long_wavelengths": 0.097, "birefringence_at_589_nm": 0.125, "abbe_number": 13, "onset_of_direct_absorption_at_1_per_μm_eV": 3.85, "onset_above_band_gap_eV": 0.16, "onset_of_direct_absorption_at_10_per_μm_eV": 4.01, "direct_absorption_at_589_nm_per_μm": 0, "efficiency_of_an_ideal_solar_cell_0.5_μm_thick_by_direct_absorption_percent": 0.2}, "structure": {"cell": {"a": 7.913, "b": 4.233, "c": 10.558}, "sites": [["Pb", "4c", 0.1803, 0.25, 0.0794], ["O", "4c", 0.3858, 0.25, 0.4656], ["H", "4c", 0.3145, 0.25, 0.3911], ["I", "4c", 0.4483, 0.25, 0.819]], "relaxed_in": "r²SCAN", "starting_structure": "a calculated one from the Materials Project"}, "ground_state": {"method": "r²SCAN", "program": "dft", "energy_above_hull_meV_per_atom": 0, "magnetic_order": "none"}, "notes_on_the_results": {"notes": ["Every transition is moved up by 0.45 eV, which makes the least direct gap 3.77 eV, as in HSE06. The band gap in HSE06 is 3.68 eV, and without phonons nothing is absorbed between the two.", "The transition across r²SCAN's least direct gap, at a point near k = (0.27, 0, 0), is forbidden or nearly so: its Kane energy 2|p|²/m is under 0.01 eV. The first transition at that point whose mean Kane energy is 1 eV or more lies 0.15 eV higher.", "Some polarisation reaches 1 per μm at 3.81 eV, and at 3.97 eV all of them do, a spread of 0.16 eV. By axis, it is first reached at 3.97 eV along a, 3.81 eV along b and 3.90 eV along c.", "Up to 11 eV, the mean ε₂, smoothed, has peaks of 11 at 4.9 eV and 3.4 at 8.8 eV.", "Spin–orbit coupling, which is left out, narrows the least direct gap by 0.58 eV, and may move the onsets by as much. A solar cell's efficiency could be far from this one."]}, "run_times": {"this_property": ["HSE06 single point with band energies (16 atoms, 20 k-points, bands at 10 k-points): 29 s on 16 vCPUs (AMD EPYC).", "r²SCAN single point with independent-particle optics, 2 runs (16 atoms, 48 k-points): 19 s (1 k-point for the optics, 31 empty bands) and 5.9 min (67 empty bands) on 4 vCPUs (AMD EPYC).", "Together these used 33 vCPU-minutes."]}}